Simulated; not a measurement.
{"material": "Cu on InAs(110)", "family": "semiconductors under one contact", "design": {"semiconductor": "InAs", "face": "(110)", "contact": "Cu"}, "name": "Cu on InAs(110)", "semiconductor": "InAs", "semiconductor_face": "(110)", "contact": "Cu", "contact_structure": "fcc", "contact_space_group": "Fm-3m", "spin": "none, so any magnetic order is left out", "terminating_element": null, "segregated_element": null, "method": "Periodic cells of alternating semiconductor and contact, each with two interfaces and its own orientation of the contact, which takes the strain. The learned potential PET-MAD chose each cell's endings and arrangement. Our DFT code then relaxed all but the semiconductor's middle in r²SCAN (PAW, 480 eV). A barrier joins r²SCAN's Fermi level to the bulk's HSE06 band edges through the electrostatic potential in that middle, with spin–orbit coupling in the valence edge. It and the interface energy are means of the cell's two interfaces. The interface energy is against the bulk semiconductor and the strained contact, whose strain energy is the learned potential's, at the chemical potentials given, which are in the middle of any range that is left free, and against the pure element for any added atoms. That with no reservoir has each cell at the potentials that favour it least, of those that the two crystals allow. A relaxation has settled once its forces are under 0.12 eV/Å and the next step promises under 0.03 eV, or once they are under 0.35 eV/Å and two steps have gained under 0.03 eV.", "check_against_measurements": {"summary": "The calculated electron barriers were compared with 84 published values, for cleanly laid metals and a few silicides on 16 semiconductors, and their difference between two semiconductors under one contact was 0.42 eV off (root mean square), or 0.38 eV without two partly finished cases. Diamond, SiC, GaN and ZnO were then set aside, as their barriers had been 0.6 to 1.2 eV off in separate checks of changing the contact, and on the other eleven it was 0.30 eV off, against 0.58 eV for predicting none, with barriers that were 0.16 eV too low on average, and nearly 0.4 eV on ZnS, ZnTe and CdTe. The difference between two contacts on one III–V crystal was worse than predicting none, and so was that between two nitrides or other such compounds on Si or Ge. On Ge, counting a later comparison, six of the seven contacts that were calculated under 0.35 eV measure 0.49 to 0.60. The ordered alloys, InAs, GaSb, AlSb, AlP, BP, BAs, BeTe, CdSe, the polar faces of CdS, compound contacts on any of these but Si and Ge, hole barriers, interface energies and the effect of changing the face are unchecked.", "properties": {"electron barrier": {"bar": "missed, with an error in a change of 0.42 eV, against a bar of 0.40 and 1.50 for predicting no change, once two partly finished cases are counted", "least_change_taken_as_resolved": "0.45 eV"}}, "failed": {"a barrier's change between two contacts on one III–V crystal": "an error in a change of 0.22 eV, against a bar of 0.40 and 0.17 for predicting no change", "a barrier's change between two nitrides or other such compounds on Si or Ge": "an error in a change of 0.36 eV, against a bar of 0.40 and 0.26 for predicting no change"}}, "notes": ["arsenic's chemical potential is against its layers as r²SCAN relaxed them, which lie much further apart than in grey arsenic", "every interface is clean and at 0 K; the search lets the outer 3 to 4 Å of each crystal mix, which for a reactive metal can take up most or all of the contact, as that may be only 11 Å thick", "the search is short and can miss the lowest arrangement, and the barriers have no image lowering or band bending", "the k-mesh is shifted to leave out the zone's centre, so states at a band's very edge aren't sampled; a negative barrier means that the Fermi level lies in the band, and its size is rough", "VASP supplied the band edges' small steps from the k-mesh to the true extrema, and the spin–orbit shift"], "caution": "Some of these results are doubtful; see the notes after them.", "electron_barrier_eV": -0.49, "hole_barrier_eV": 0.73, "hse06_band_gap_eV": 0.25, "interface_energy_J_per_m2": 1.02, "interface_energy_with_no_reservoir_J_per_m2": 1.02, "values_are": "means over the cells", "cells_without_a_result": 0, "barrier_standard_error_eV": 0.07, "barrier_standard_error_is": "from the 0.14 eV by which such a contact's cells usually scatter", "chemical_potentials_against_the_elements_eV": {"In": -0.39, "As": -0.39, "Cu": 0.0}, "cells": [{"contact_face": "(110)", "contact_strains_percent": [-1.4, -1.4], "area_angstrom2": 52.8, "formula": "As26Cu60In26", "electron_barrier_eV": -0.48, "hole_barrier_eV": 0.73, "interface_energy_J_per_m2": 0.91, "k_mesh": [4, 4, 1], "largest_force_eV_per_angstrom": 0.041, "relaxation_settled": true, "thickest_mixed_layer_angstrom": 0.0, "contact_atoms": 60, "contact_atoms_over_3.6_angstrom_from_the_semiconductors": 40, "structure_from_the_learned_potential": {"lattice_angstrom": [[4.319, 6.108, 0.0], [-4.319, 6.108, 0.0], [0.702, 4.063, 40.75]], "species": ["Cu", "Cu", "Cu", "Cu", "Cu", "Cu", "Cu", "Cu", "Cu", "Cu", "Cu", "Cu", "Cu", "Cu", "Cu", "Cu", "Cu", "Cu", "As", "As", "In", "In", "In", "In", "As", "As", "As", "As", "In", "In", "In", "As", "In", "As", "In", "As", "In", "As", "In", "As", "In", "As", "In", "As", "In", "As", "In", "As", "In", "As", "In", "As", "In", "As", "In", "In", "As", "As", "In", "In", "As", "As", "As", "As", "In", "In", "In", "In", "As", "As", "Cu", "Cu", "Cu", "Cu", "Cu", "Cu", "Cu", "Cu", "Cu", "Cu", "Cu", "Cu", "Cu", "Cu", "Cu", "Cu", "Cu", "Cu", "Cu", "Cu", "Cu", "Cu", "Cu", "Cu", "Cu", "Cu", "Cu", "Cu", "Cu", "Cu", "Cu", "Cu", "Cu", "Cu", "Cu", "Cu", "Cu", "Cu", "Cu", "Cu", "Cu", "Cu"], "cartesian_positions_angstrom": [[1.126, 3.815, -16.12], [1.126, 9.923, -16.12], [-1.774, 5.852, -16.102], [2.545, 5.853, -16.102], [-0.318, 1.776, -16.069], [-0.318, 7.884, -16.069], [-2.482, 7.896, -14.846], [1.838, 7.896, -14.846], [-1.022, 9.938, -14.822], [-1.021, 3.83, -14.821], [0.379, 5.824, -14.808], [-3.94, 5.824, -14.807], [1.173, 9.884, -13.578], [1.174, 3.776, -13.578], [-1.802, 5.873, -13.552], [2.517, 5.873, -13.551], [-0.341, 7.911, -13.446], [-0.341, 1.803, -13.446], [1.872, 7.992, -12.167], [-2.446, 7.992, -12.166], [0.294, 5.662, -11.988], [0.295, 11.77, -11.987], [2.152, 3.041, -9.729], [2.152, 9.149, -9.729], [-0.009, 4.567, -9.658], [-0.009, 10.675, -9.658], [2.168, 7.633, -7.584], [-2.151, 7.633, -7.584], [0.006, 0.024, -7.514], [0.006, 6.131, -7.514], [-2.16, 9.162, -5.399], [0.0, 10.689, -5.399], [-2.16, 3.054, -5.399], [0.0, 4.581, -5.399], [-4.319, 6.108, -3.239], [-2.16, 7.635, -3.239], [0.0, 6.108, -3.239], [2.16, 7.635, -3.239], [2.16, 3.054, -1.08], [0.0, 10.689, -1.08], [-2.16, 3.054, -1.08], [0.0, 4.581, -1.08], [-4.319, 6.108, 1.08], [-2.16, 7.635, 1.08], [0.0, 6.108, 1.08], [2.16, 7.635, 1.08], [-2.16, 9.162, 3.239], [0.0, 10.689, 3.239], [-2.16, 3.054, 3.239], [0.0, 4.581, 3.239], [-4.319, 6.108, 5.399], [-2.16, 7.635, 5.399], [0.0, 6.108, 5.399], [2.16, 7.635, 5.399], [2.153, 9.162, 7.546], [-2.166, 9.162, 7.546], [-0.006, 4.571, 7.556], [-0.005, 10.679, 7.557], [-0.008, 6.133, 9.664], [4.311, 6.133, 9.664], [-2.165, 7.633, 9.734], [2.154, 7.633, 9.734], [-0.03, 10.673, 11.807], [-0.03, 4.566, 11.808], [2.131, 3.04, 11.877], [2.131, 9.148, 11.877], [0.28, 5.662, 14.137], [0.28, 11.77, 14.136], [-2.461, 7.99, 14.315], [1.858, 7.99, 14.315], [-0.357, 1.795, 15.599], [-0.358, 7.902, 15.601], [2.503, 5.864, 15.703], [-1.816, 5.864, 15.703], [1.153, 3.771, 15.726], [1.152, 9.879, 15.726], [0.363, 5.816, 16.956], [-3.956, 5.817, 16.956], [-1.04, 3.824, 16.968], [-1.041, 9.932, 16.969], [-2.5, 7.888, 16.995], [1.82, 7.888, 16.995], [-0.336, 7.876, 18.217], [-0.336, 1.768, 18.218], [-1.792, 5.846, 18.252], [2.527, 5.846, 18.253], [1.107, 9.916, 18.268], [1.107, 3.808, 18.268], [-1.055, 9.91, 19.528], [-3.948, 5.848, 19.527], [1.822, 7.878, 19.527], [-2.497, 7.878, 19.527], [-1.056, 3.803, 19.528], [0.37, 5.849, 19.528], [2.537, 5.84, 20.811], [-0.34, 1.77, 20.804], [1.099, 9.917, 20.812], [1.099, 3.809, 20.812], [-1.782, 5.84, 20.811], [-0.34, 7.878, 20.804], [1.82, 7.879, 22.085], [-1.061, 3.804, 22.092], [-3.94, 5.844, 22.094], [0.379, 5.844, 22.095], [-2.499, 7.879, 22.085], [-1.061, 9.912, 22.092], [1.091, 9.92, 23.372], [-1.777, 5.841, 23.371], [-0.334, 1.766, 23.37], [-0.335, 7.874, 23.37], [1.091, 3.812, 23.372], [2.542, 5.841, 23.371]]}, "structure_relaxed_in_r2scan": {"lattice_angstrom": [[4.319, 6.108, 0.0], [-4.319, 6.108, 0.0], [0.692, 4.055, 40.838]], "species": ["Cu", "Cu", "Cu", "Cu", "Cu", "Cu", "Cu", "Cu", "Cu", "Cu", "Cu", "Cu", "Cu", "Cu", "Cu", "Cu", "Cu", "Cu", "As", "As", "In", "In", "In", "In", "As", "As", "As", "As", "In", "In", "In", "As", "In", "As", "In", "As", "In", "As", "In", "As", "In", "As", "In", "As", "In", "As", "In", "As", "In", "As", "In", "As", "In", "As", "In", "In", "As", "As", "In", "In", "As", "As", "As", "As", "In", "In", "In", "In", "As", "As", "Cu", "Cu", "Cu", "Cu", "Cu", "Cu", "Cu", "Cu", "Cu", "Cu", "Cu", "Cu", "Cu", "Cu", "Cu", "Cu", "Cu", "Cu", "Cu", "Cu", "Cu", "Cu", "Cu", "Cu", "Cu", "Cu", "Cu", "Cu", "Cu", "Cu", "Cu", "Cu", "Cu", "Cu", "Cu", "Cu", "Cu", "Cu", "Cu", "Cu", "Cu", "Cu"], "cartesian_positions_angstrom": [[1.131, 3.818, -16.161], [1.131, 9.926, -16.161], [-1.771, 5.854, -16.132], [2.548, 5.854, -16.132], [-0.32, 1.772, -16.093], [-0.32, 7.88, -16.093], [-2.494, 7.89, -14.88], [1.825, 7.89, -14.879], [-1.016, 9.936, -14.867], [-1.016, 3.828, -14.867], [0.384, 5.825, -14.832], [-3.935, 5.825, -14.832], [1.184, 9.867, -13.585], [1.184, 3.759, -13.585], [-1.788, 5.85, -13.57], [2.531, 5.85, -13.57], [-0.374, 7.925, -13.46], [-0.374, 1.817, -13.46], [1.841, 7.981, -12.13], [-2.478, 7.981, -12.13], [0.321, 5.665, -11.991], [0.321, 11.773, -11.991], [2.154, 3.028, -9.732], [2.154, 9.136, -9.732], [-0.009, 4.572, -9.64], [-0.009, 10.68, -9.64], [2.166, 7.639, -7.55], [-2.153, 7.639, -7.55], [0.006, 0.023, -7.529], [0.006, 6.131, -7.529], [-2.16, 9.162, -5.399], [0.0, 10.689, -5.399], [-2.16, 3.054, -5.399], [0.0, 4.581, -5.399], [-4.319, 6.108, -3.239], [-2.16, 7.635, -3.239], [0.0, 6.108, -3.239], [2.16, 7.635, -3.239], [2.16, 3.054, -1.08], [0.0, 10.689, -1.08], [-2.16, 3.054, -1.08], [0.0, 4.581, -1.08], [-4.319, 6.108, 1.08], [-2.16, 7.635, 1.08], [0.0, 6.108, 1.08], [2.16, 7.635, 1.08], [-2.16, 9.162, 3.239], [0.0, 10.689, 3.239], [-2.16, 3.054, 3.239], [0.0, 4.581, 3.239], [-4.319, 6.108, 5.399], [-2.16, 7.635, 5.399], [0.0, 6.108, 5.399], [2.16, 7.635, 5.399], [2.153, 9.166, 7.553], [-2.166, 9.166, 7.553], [-0.006, 4.582, 7.539], [-0.006, 10.69, 7.539], [-0.009, 6.135, 9.665], [4.31, 6.135, 9.665], [-2.168, 7.645, 9.702], [2.151, 7.645, 9.702], [-0.039, 10.689, 11.775], [-0.039, 4.581, 11.775], [2.126, 3.042, 11.879], [2.126, 9.15, 11.879], [0.33, 5.66, 14.125], [0.33, 11.767, 14.125], [-2.481, 7.986, 14.274], [1.838, 7.986, 14.274], [-0.381, 1.811, 15.595], [-0.381, 7.919, 15.596], [2.524, 5.843, 15.697], [-1.795, 5.843, 15.697], [1.171, 3.762, 15.719], [1.171, 9.87, 15.72], [0.369, 5.814, 16.96], [-3.95, 5.814, 16.96], [-1.03, 3.816, 16.994], [-1.031, 9.925, 16.994], [-2.508, 7.885, 17.007], [1.811, 7.885, 17.007], [-0.334, 7.87, 18.222], [-0.334, 1.762, 18.222], [-1.792, 5.841, 18.257], [2.527, 5.842, 18.257], [1.111, 9.913, 18.285], [1.111, 3.805, 18.285], [-1.055, 9.906, 19.55], [-3.951, 5.848, 19.542], [1.827, 7.868, 19.555], [-2.492, 7.868, 19.555], [-1.055, 3.798, 19.55], [0.368, 5.848, 19.542], [2.536, 5.828, 20.832], [-0.338, 1.77, 20.83], [1.098, 9.916, 20.843], [1.098, 3.808, 20.843], [-1.783, 5.828, 20.832], [-0.338, 7.878, 20.83], [1.817, 7.876, 22.111], [-1.064, 3.794, 22.125], [-3.942, 5.841, 22.131], [0.377, 5.841, 22.131], [-2.502, 7.876, 22.111], [-1.064, 9.902, 22.125], [1.081, 9.915, 23.412], [-1.782, 5.835, 23.404], [-0.335, 1.757, 23.411], [-0.335, 7.865, 23.411], [1.081, 3.807, 23.412], [2.536, 5.835, 23.404]]}}, {"contact_face": "(110)", "contact_strains_percent": [-1.4, -1.4], "area_angstrom2": 79.1, "formula": "As36Cu92In36", "electron_barrier_eV": -0.43, "hole_barrier_eV": 0.68, "interface_energy_J_per_m2": 1.06, "k_mesh": [4, 4, 1], "largest_force_eV_per_angstrom": 0.045, "relaxation_settled": true, "thickest_mixed_layer_angstrom": 0.2, "contact_atoms": 92, "contact_atoms_over_3.6_angstrom_from_the_semiconductors": 58, "structure_from_the_learned_potential": {"lattice_angstrom": [[4.319, 6.108, 0.0], [-8.638, 6.108, 0.0], [-0.022, -3.037, 38.77]], "species": ["Cu", "Cu", "Cu", "Cu", "Cu", "Cu", "Cu", "Cu", "Cu", "Cu", "Cu", "Cu", "Cu", "Cu", "Cu", "Cu", "Cu", "Cu", "Cu", "Cu", "Cu", "Cu", "Cu", "Cu", "Cu", "Cu", "In", "Cu", "Cu", "As", "As", "In", "In", "As", "As", "As", "In", "In", "As", "In", "In", "As", "As", "In", "As", "In", "In", "As", "In", "As", "In", "As", "In", "As", "In", "As", "In", "As", "In", "As", "In", "As", "In", "As", "In", "As", "In", "As", "In", "As", "In", "As", "In", "As", "In", "As", "In", "As", "In", "As", "In", "As", "In", "As", "In", "As", "As", "In", "In", "As", "As", "In", "In", "As", "As", "In", "In", "As", "As", "Cu", "Cu", "In", "Cu", "Cu", "Cu", "Cu", "Cu", "Cu", "Cu", "Cu", "Cu", "Cu", "Cu", "Cu", "Cu", "Cu", "Cu", "Cu", "Cu", "Cu", "Cu", "Cu", "Cu", "Cu", "Cu", "Cu", "Cu", "Cu", "Cu", "Cu", "Cu", "Cu", "Cu", "Cu", "Cu", "Cu", "Cu", "Cu", "Cu", "Cu", "Cu", "Cu", "Cu", "Cu", "Cu", "Cu", "Cu", "Cu", "Cu", "Cu", "Cu", "Cu", "Cu", "Cu", "Cu", "Cu", "Cu", "Cu", "Cu", "Cu", "Cu", "Cu", "Cu", "Cu"], "cartesian_positions_angstrom": [[-3.62, 10.753, -16.212], [0.226, 6.003, -16.196], [-5.549, 3.985, -16.213], [-2.194, 6.646, -16.204], [2.6, 5.351, -16.16], [-4.611, 7.357, -16.179], [-3.149, 3.323, -16.164], [-7.008, 8.045, -16.153], [-0.739, 2.621, -16.138], [-2.91, 8.655, -15.0], [-0.502, 7.994, -14.994], [-5.356, 9.429, -14.941], [1.871, 7.378, -14.89], [-1.432, 4.692, -14.887], [-6.261, 6.003, -14.894], [-0.011, 0.552, -14.877], [-3.873, 5.348, -14.855], [0.92, 4.011, -14.822], [-3.613, 10.635, -13.718], [-1.216, 9.995, -13.716], [-3.095, 3.358, -13.616], [-0.749, 2.621, -13.604], [-7.009, 8.078, -13.617], [2.561, 5.397, -13.586], [-4.578, 7.454, -13.586], [-2.16, 6.603, -13.556], [-0.033, 5.186, -12.547], [-0.351, 7.906, -12.506], [-5.313, 9.51, -12.351], [-2.675, 8.654, -12.307], [1.983, 7.638, -12.061], [-4.102, 5.364, -12.054], [-8.527, 6.235, -11.872], [-6.094, 7.351, -11.512], [-0.014, 4.53, -9.896], [-4.338, 10.847, -9.657], [-2.085, 2.895, -9.686], [-2.208, 9.278, -9.67], [-4.212, 4.456, -9.626], [2.197, 3.143, -9.625], [-0.027, 6.037, -7.635], [-2.146, 7.633, -7.616], [-6.443, 7.651, -7.541], [-4.295, 6.121, -7.542], [2.133, 7.566, -7.519], [0.021, 0.068, -7.459], [-2.16, 9.162, -5.399], [-4.319, 4.581, -5.399], [-6.478, 9.162, -5.399], [-4.319, 10.689, -5.399], [-2.16, 3.054, -5.399], [0.0, 4.581, -5.399], [-4.319, 6.108, -3.239], [-2.16, 7.635, -3.239], [-8.638, 6.108, -3.239], [-6.478, 7.635, -3.239], [0.0, 6.108, -3.239], [-2.16, 1.527, -3.239], [-2.16, 9.162, -1.08], [-4.319, 4.581, -1.08], [-6.478, 9.162, -1.08], [-4.319, 10.689, -1.08], [-2.16, 3.054, -1.08], [0.0, 4.581, -1.08], [-4.319, 6.108, 1.08], [-2.16, 7.635, 1.08], [-8.638, 6.108, 1.08], [-6.478, 7.635, 1.08], [0.0, 6.108, 1.08], [-2.16, 1.527, 1.08], [-2.16, 9.162, 3.239], [-4.319, 4.581, 3.239], [-6.478, 9.162, 3.239], [-4.319, 10.689, 3.239], [-2.16, 3.054, 3.239], [0.0, 4.581, 3.239], [-4.319, 6.108, 5.399], [-2.16, 7.635, 5.399], [-8.638, 6.108, 5.399], [-6.478, 7.635, 5.399], [0.0, 6.108, 5.399], [-2.16, 1.527, 5.399], [-2.151, 3.128, 7.454], [-4.355, 4.52, 7.523], [-6.462, 9.177, 7.54], [0.026, 4.598, 7.54], [-4.313, 10.689, 7.617], [-2.194, 9.095, 7.632], [0.021, 6.193, 9.624], [-6.387, 7.517, 9.628], [-2.194, 1.68, 9.642], [-0.059, 0.12, 9.671], [-4.258, 5.96, 9.687], [-2.184, 7.59, 9.896], [0.354, 4.308, 11.524], [-2.076, 3.17, 11.851], [-6.284, 8.432, 12.053], [-4.506, 4.597, 12.062], [3.785, 5.614, 12.305], [1.134, 6.47, 12.366], [-6.844, 4.861, 12.504], [-2.206, 8.253, 12.545], [-4.335, 9.669, 13.553], [1.887, 4.414, 13.589], [0.384, 8.473, 13.588], [-5.271, 6.427, 13.617], [-2.924, 5.689, 13.608], [-0.548, 5.031, 13.629], [-7.712, 6.953, 13.717], [-1.472, 1.489, 13.72], [-1.255, 7.079, 14.821], [-6.05, 8.417, 14.853], [0.199, 2.962, 14.896], [-2.189, 3.62, 14.883], [-3.608, 7.76, 14.887], [-4.625, 4.341, 14.895], [1.106, 6.39, 14.944], [-2.679, 11.061, 14.993], [3.552, 5.618, 15.002], [-2.916, 5.692, 16.14], [-0.548, 5.007, 16.157], [-5.327, 6.393, 16.165], [1.849, 4.318, 16.18], [0.421, 8.42, 16.162], [-4.372, 9.716, 16.203], [-7.726, 7.054, 16.214], [-1.952, 9.072, 16.196], [-1.478, 1.606, 16.215], [-6.056, 8.404, 17.475], [-7.013, 5.01, 17.487], [-3.641, 7.708, 17.456], [0.186, 2.981, 17.479], [3.546, 5.672, 17.495], [-2.213, 3.649, 17.458], [1.145, 6.366, 17.466], [-4.608, 4.351, 17.438], [-1.246, 7.042, 17.435], [-7.733, 7.046, 18.767], [-4.371, 9.75, 18.757], [-5.332, 6.371, 18.741], [-1.493, 1.611, 18.756], [1.867, 4.332, 18.76], [0.425, 8.406, 18.728], [-0.532, 5.012, 18.732], [-1.969, 9.083, 18.742], [-2.929, 5.682, 18.724], [3.549, 5.682, 20.048], [-6.054, 8.406, 20.044], [-7.012, 5.013, 20.042], [1.146, 6.371, 20.031], [0.189, 2.975, 20.03], [-1.255, 7.047, 20.005], [-2.212, 3.642, 20.015], [-3.653, 7.72, 20.016], [-4.612, 4.332, 20.013], [1.868, 4.352, 21.335], [-7.726, 7.043, 21.337], [-4.374, 9.758, 21.316], [-0.537, 5.012, 21.284], [-1.484, 1.601, 21.315], [-2.934, 5.674, 21.277], [0.42, 8.404, 21.295], [-5.336, 6.367, 21.306], [-1.976, 9.091, 21.292]]}, "structure_relaxed_in_r2scan": {"lattice_angstrom": [[4.319, 6.108, 0.0], [-8.638, 6.108, 0.0], [-0.013, -3.033, 38.831]], "species": ["Cu", "Cu", "Cu", "Cu", "Cu", "Cu", "Cu", "Cu", "Cu", "Cu", "Cu", "Cu", "Cu", "Cu", "Cu", "Cu", "Cu", "Cu", "Cu", "Cu", "Cu", "Cu", "Cu", "Cu", "Cu", "Cu", "In", "Cu", "Cu", "As", "As", "In", "In", "As", "As", "As", "In", "In", "As", "In", "In", "As", "As", "In", "As", "In", "In", "As", "In", "As", "In", "As", "In", "As", "In", "As", "In", "As", "In", "As", "In", "As", "In", "As", "In", "As", "In", "As", "In", "As", "In", "As", "In", "As", "In", "As", "In", "As", "In", "As", "In", "As", "In", "As", "In", "As", "As", "In", "In", "As", "As", "In", "In", "As", "As", "In", "In", "As", "As", "Cu", "Cu", "In", "Cu", "Cu", "Cu", "Cu", "Cu", "Cu", "Cu", "Cu", "Cu", "Cu", "Cu", "Cu", "Cu", "Cu", "Cu", "Cu", "Cu", "Cu", "Cu", "Cu", "Cu", "Cu", "Cu", "Cu", "Cu", "Cu", "Cu", "Cu", "Cu", "Cu", "Cu", "Cu", "Cu", "Cu", "Cu", "Cu", "Cu", "Cu", "Cu", "Cu", "Cu", "Cu", "Cu", "Cu", "Cu", "Cu", "Cu", "Cu", "Cu", "Cu", "Cu", "Cu", "Cu", "Cu", "Cu", "Cu", "Cu", "Cu", "Cu", "Cu", "Cu", "Cu"], "cartesian_positions_angstrom": [[-3.626, 10.747, -16.24], [0.217, 5.99, -16.219], [-5.555, 3.983, -16.244], [-2.194, 6.647, -16.233], [2.595, 5.338, -16.183], [-4.617, 7.344, -16.206], [-3.16, 3.317, -16.188], [-7.017, 8.033, -16.173], [-0.753, 2.619, -16.159], [-2.923, 8.655, -15.035], [-0.514, 7.99, -15.014], [-5.363, 9.413, -14.96], [1.855, 7.359, -14.929], [-1.444, 4.69, -14.904], [-6.271, 5.997, -14.918], [-0.025, 0.546, -14.891], [-3.874, 5.347, -14.887], [0.914, 3.994, -14.847], [-3.616, 10.63, -13.738], [-1.212, 10.003, -13.75], [-3.106, 3.336, -13.646], [-0.77, 2.599, -13.619], [-7.017, 8.07, -13.616], [2.563, 5.375, -13.6], [-4.587, 7.442, -13.601], [-2.182, 6.625, -13.567], [-0.042, 5.225, -12.592], [-0.371, 7.923, -12.511], [-5.308, 9.5, -12.373], [-2.685, 8.697, -12.316], [1.958, 7.625, -12.056], [-4.077, 5.363, -12.044], [-8.519, 6.241, -11.903], [-6.083, 7.364, -11.484], [-0.019, 4.55, -9.895], [-4.325, 10.87, -9.649], [-2.065, 2.877, -9.695], [-2.208, 9.276, -9.685], [-4.204, 4.446, -9.599], [2.194, 3.16, -9.637], [-0.026, 6.023, -7.653], [-2.144, 7.637, -7.596], [-6.439, 7.666, -7.534], [-4.297, 6.121, -7.553], [2.133, 7.565, -7.497], [0.029, 0.07, -7.469], [-2.16, 9.162, -5.399], [-4.319, 4.581, -5.399], [-6.478, 9.162, -5.399], [-4.319, 10.689, -5.399], [-2.16, 3.054, -5.399], [0.0, 4.581, -5.399], [-4.319, 6.108, -3.239], [-2.16, 7.635, -3.239], [-8.638, 6.108, -3.239], [-6.478, 7.635, -3.239], [0.0, 6.108, -3.239], [-2.16, 1.527, -3.239], [-2.16, 9.162, -1.08], [-4.319, 4.581, -1.08], [-6.478, 9.162, -1.08], [-4.319, 10.689, -1.08], [-2.16, 3.054, -1.08], [0.0, 4.581, -1.08], [-4.319, 6.108, 1.08], [-2.16, 7.635, 1.08], [-8.638, 6.108, 1.08], [-6.478, 7.635, 1.08], [0.0, 6.108, 1.08], [-2.16, 1.527, 1.08], [-2.16, 9.162, 3.239], [-4.319, 4.581, 3.239], [-6.478, 9.162, 3.239], [-4.319, 10.689, 3.239], [-2.16, 3.054, 3.239], [0.0, 4.581, 3.239], [-4.319, 6.108, 5.399], [-2.16, 7.635, 5.399], [-8.638, 6.108, 5.399], [-6.478, 7.635, 5.399], [0.0, 6.108, 5.399], [-2.16, 1.527, 5.399], [-2.136, 3.128, 7.463], [-4.351, 4.514, 7.495], [-6.46, 9.178, 7.549], [0.035, 4.612, 7.53], [-4.308, 10.692, 7.593], [-2.19, 9.081, 7.648], [0.028, 6.218, 9.627], [-6.369, 7.504, 9.592], [-2.172, 1.709, 9.636], [-0.053, 0.118, 9.677], [-4.229, 5.937, 9.69], [-2.183, 7.608, 9.887], [0.386, 4.318, 11.474], [-2.049, 3.192, 11.885], [-6.246, 8.431, 12.032], [-4.53, 4.577, 12.049], [3.784, 5.654, 12.304], [1.153, 6.46, 12.361], [-6.859, 4.881, 12.495], [-2.214, 8.291, 12.578], [-4.352, 9.693, 13.552], [1.881, 4.404, 13.586], [0.393, 8.447, 13.583], [-5.278, 6.405, 13.631], [-2.941, 5.669, 13.605], [-0.551, 5.03, 13.602], [-7.703, 6.964, 13.733], [-1.469, 1.481, 13.723], [-1.257, 7.065, 14.829], [-6.046, 8.416, 14.87], [0.195, 2.959, 14.9], [-2.197, 3.616, 14.875], [-3.616, 7.76, 14.887], [-4.635, 4.322, 14.911], [1.103, 6.376, 14.943], [-2.685, 11.061, 14.996], [3.544, 5.618, 15.018], [-2.924, 5.691, 16.141], [-0.55, 4.996, 16.154], [-5.332, 6.388, 16.169], [1.849, 4.308, 16.187], [0.423, 8.409, 16.164], [-4.366, 9.718, 16.214], [-7.727, 7.054, 16.226], [-1.955, 9.062, 16.198], [-1.479, 1.603, 16.221], [-6.055, 8.402, 17.496], [-7.01, 5.006, 17.498], [-3.645, 7.7, 17.471], [0.188, 2.979, 17.496], [3.55, 5.666, 17.512], [-2.211, 3.642, 17.462], [1.144, 6.357, 17.476], [-4.608, 4.344, 17.452], [-1.249, 7.037, 17.446], [-7.73, 7.041, 18.786], [-4.37, 9.742, 18.776], [-5.329, 6.37, 18.761], [-1.487, 1.606, 18.77], [1.867, 4.33, 18.776], [0.424, 8.398, 18.738], [-0.536, 5.006, 18.739], [-1.972, 9.079, 18.748], [-2.923, 5.675, 18.733], [3.555, 5.675, 20.074], [-6.054, 8.399, 20.069], [-7.015, 5.007, 20.068], [1.149, 6.37, 20.046], [0.188, 2.972, 20.059], [-1.252, 7.042, 20.022], [-2.21, 3.634, 20.032], [-3.647, 7.715, 20.038], [-4.612, 4.331, 20.031], [1.87, 4.346, 21.357], [-7.728, 7.039, 21.363], [-4.371, 9.752, 21.347], [-0.532, 5.008, 21.31], [-1.487, 1.594, 21.338], [-2.929, 5.668, 21.297], [0.423, 8.404, 21.312], [-5.336, 6.359, 21.333], [-1.972, 9.089, 21.313]]}}, {"contact_face": "(100)", "contact_strains_percent": [4.6, -1.4], "area_angstrom2": 79.1, "formula": "As42Cu98In42", "electron_barrier_eV": -0.53, "hole_barrier_eV": 0.78, "interface_energy_J_per_m2": 1.09, "k_mesh": [4, 4, 1], "largest_force_eV_per_angstrom": 0.042, "relaxation_settled": true, "thickest_mixed_layer_angstrom": 0.1, "contact_atoms": 98, "contact_atoms_over_3.6_angstrom_from_the_semiconductors": 68, "structure_from_the_learned_potential": {"lattice_angstrom": [[4.319, 6.108, 0.0], [-8.638, 6.108, 0.0], [1.302, -4.052, 44.612]], "species": ["Cu", "Cu", "Cu", "Cu", "Cu", "Cu", "Cu", "Cu", "Cu", "Cu", "Cu", "Cu", "Cu", "Cu", "Cu", "Cu", "Cu", "Cu", "Cu", "Cu", "Cu", "Cu", "Cu", "Cu", "As", "As", "Cu", "In", "In", "In", "As", "In", "As", "In", "As", "In", "As", "As", "As", "As", "In", "In", "In", "As", "In", "As", "In", "As", "In", "In", "As", "In", "As", "In", "As", "In", "As", "In", "As", "In", "As", "In", "As", "In", "As", "In", "As", "In", "As", "In", "As", "In", "As", "In", "As", "In", "As", "In", "As", "In", "As", "In", "As", "In", "As", "As", "As", "In", "In", "As", "In", "In", "In", "In", "As", "As", "As", "As", "As", "As", "In", "In", "In", "In", "In", "In", "As", "As", "Cu", "As", "Cu", "Cu", "Cu", "Cu", "Cu", "Cu", "Cu", "Cu", "Cu", "Cu", "Cu", "Cu", "Cu", "Cu", "Cu", "Cu", "Cu", "Cu", "Cu", "Cu", "Cu", "Cu", "Cu", "Cu", "Cu", "Cu", "Cu", "Cu", "Cu", "Cu", "Cu", "Cu", "Cu", "Cu", "Cu", "Cu", "Cu", "Cu", "Cu", "Cu", "Cu", "Cu", "Cu", "Cu", "Cu", "Cu", "Cu", "Cu", "Cu", "Cu", "Cu", "Cu", "Cu", "Cu", "Cu", "Cu", "Cu", "Cu", "Cu", "Cu", "Cu", "Cu", "Cu", "Cu", "Cu", "Cu", "Cu", "Cu", "Cu", "Cu", "Cu", "Cu"], "cartesian_positions_angstrom": [[-2.83, 10.381, -17.96], [-4.602, 4.773, -17.952], [0.765, 3.234, -17.954], [-7.492, 6.762, -17.951], [0.092, 8.286, -17.928], [2.945, 6.269, -17.937], [-4.948, 7.298, -17.936], [-5.327, 9.842, -17.944], [0.4, 5.767, -17.913], [-2.114, 5.29, -17.889], [-1.754, 2.724, -17.887], [-2.475, 7.804, -17.868], [-1.34, 9.36, -16.278], [-6.444, 8.233, -16.259], [-0.298, 1.711, -16.19], [1.928, 4.7, -16.191], [-4.225, 11.444, -16.157], [-3.93, 8.887, -16.156], [-3.167, 3.744, -16.143], [-6.016, 5.776, -16.133], [1.494, 7.219, -16.113], [-0.699, 4.232, -16.108], [-3.564, 6.342, -16.058], [-1.082, 6.842, -16.064], [0.414, 5.628, -14.498], [-4.571, 4.709, -14.424], [-7.521, 6.835, -14.419], [-1.799, 2.653, -14.195], [-2.256, 8.623, -14.037], [2.113, 3.27, -13.949], [-4.143, 10.621, -13.917], [-4.385, 5.97, -12.015], [-6.483, 7.634, -11.92], [0.103, 6.17, -11.869], [-2.086, 1.633, -11.794], [4.305, 6.117, -11.748], [-2.185, 7.453, -11.757], [-4.365, 4.565, -9.775], [0.068, 4.608, -9.749], [-4.31, 10.653, -9.67], [-6.467, 9.138, -9.687], [-2.169, 9.116, -9.674], [-2.136, 3.167, -9.655], [-2.146, 1.552, -7.574], [-4.327, 6.082, -7.568], [-6.476, 7.612, -7.556], [0.028, 6.12, -7.543], [-2.16, 7.596, -7.542], [4.312, 6.114, -7.526], [-2.16, 9.162, -5.399], [-4.319, 4.581, -5.399], [-6.478, 9.162, -5.399], [-4.319, 10.689, -5.399], [-2.16, 3.054, -5.399], [0.0, 4.581, -5.399], [-4.319, 6.108, -3.239], [-2.16, 7.635, -3.239], [-8.638, 6.108, -3.239], [-6.478, 7.635, -3.239], [0.0, 6.108, -3.239], [-2.16, 1.527, -3.239], [-2.16, 9.162, -1.08], [-4.319, 4.581, -1.08], [-6.478, 9.162, -1.08], [-4.319, 10.689, -1.08], [-2.16, 3.054, -1.08], [0.0, 4.581, -1.08], [-4.319, 6.108, 1.08], [-2.16, 7.635, 1.08], [-8.638, 6.108, 1.08], [-6.478, 7.635, 1.08], [0.0, 6.108, 1.08], [-2.16, 1.527, 1.08], [-2.16, 9.162, 3.239], [-4.319, 4.581, 3.239], [-6.478, 9.162, 3.239], [-4.319, 10.689, 3.239], [-2.16, 3.054, 3.239], [0.0, 4.581, 3.239], [-4.319, 6.108, 5.399], [-2.16, 7.635, 5.399], [-8.638, 6.108, 5.399], [-6.478, 7.635, 5.399], [0.0, 6.108, 5.399], [-2.16, 1.527, 5.399], [-4.353, 4.538, 7.538], [-0.001, 4.558, 7.545], [-6.456, 9.179, 7.549], [-2.169, 3.05, 7.551], [-4.301, 10.708, 7.563], [-2.193, 9.131, 7.562], [-0.03, 6.154, 9.62], [-8.558, 6.171, 9.665], [-4.398, 6.049, 9.671], [-2.247, 7.553, 9.72], [2.176, 7.593, 9.718], [-6.433, 7.719, 9.79], [-0.048, 4.591, 11.767], [-4.458, 4.338, 11.717], [-4.176, 10.813, 11.841], [2.236, 3.266, 11.868], [-2.184, 3.009, 11.845], [-2.308, 8.908, 11.968], [-4.819, 5.387, 14.034], [-8.003, 6.071, 14.078], [-0.253, 5.637, 14.131], [-2.685, 7.357, 14.239], [-2.235, 2.273, 14.451], [0.239, 2.677, 14.496], [-5.95, 9.248, 14.552], [-4.317, 8.265, 16.049], [-6.478, 5.207, 16.101], [1.281, 4.388, 16.067], [-1.882, 8.831, 16.084], [-1.247, 3.855, 16.106], [-4.759, 10.805, 16.108], [0.979, 6.91, 16.096], [-3.743, 3.361, 16.077], [-0.808, 1.112, 16.103], [-6.882, 7.687, 16.124], [-1.529, 6.376, 16.232], [-3.984, 5.813, 16.365], [-7.993, 6.262, 17.846], [-5.84, 9.333, 17.853], [0.267, 2.737, 17.83], [-3.303, 9.851, 17.886], [-0.078, 5.309, 17.882], [2.426, 5.788, 17.868], [-5.128, 4.228, 17.924], [-2.247, 2.244, 17.894], [-0.43, 7.876, 17.929], [-5.497, 6.821, 17.962], [-2.96, 7.362, 17.987], [-2.562, 4.767, 17.988], [-6.574, 5.284, 19.666], [-4.424, 8.363, 19.678], [-6.954, 7.84, 19.644], [-0.793, 1.199, 19.619], [-4.764, 10.879, 19.628], [1.369, 4.256, 19.615], [-1.119, 3.735, 19.662], [-3.664, 3.249, 19.691], [1.012, 6.81, 19.654], [-1.496, 6.312, 19.684], [-4.048, 5.79, 19.685], [-1.882, 8.861, 19.704], [-8.013, 6.305, 21.407], [-5.859, 9.368, 21.42], [0.289, 2.732, 21.425], [-2.215, 2.215, 21.414], [2.448, 5.784, 21.401], [-0.052, 5.271, 21.406], [-2.577, 4.771, 21.415], [-5.121, 4.276, 21.428], [-0.423, 7.824, 21.427], [-2.966, 7.322, 21.419], [-5.5, 6.824, 21.414], [-3.34, 9.879, 21.426], [-0.794, 1.206, 23.176], [1.362, 4.267, 23.19], [-1.14, 3.756, 23.172], [-3.665, 3.246, 23.16], [1.017, 6.798, 23.174], [-1.5, 6.296, 23.164], [-4.041, 5.792, 23.166], [-6.57, 5.292, 23.178], [-1.881, 8.853, 23.166], [-4.41, 8.342, 23.164], [-6.928, 7.83, 23.186], [-4.766, 10.888, 23.184], [-2.221, 2.235, 24.921], [-0.074, 5.274, 24.951], [-2.582, 4.771, 24.915], [-5.11, 4.261, 24.922], [-0.423, 7.834, 24.908], [-2.963, 7.318, 24.893], [-5.485, 6.81, 24.926], [-8.017, 6.31, 24.944], [-3.324, 9.869, 24.933], [-5.829, 9.348, 24.933], [0.274, 2.744, 24.951], [2.448, 5.791, 24.942]]}, "structure_relaxed_in_r2scan": {"lattice_angstrom": [[4.319, 6.108, 0.0], [-8.638, 6.108, 0.0], [1.308, -4.057, 44.631]], "species": ["Cu", "Cu", "Cu", "Cu", "Cu", "Cu", "Cu", "Cu", "Cu", "Cu", "Cu", "Cu", "Cu", "Cu", "Cu", "Cu", "Cu", "Cu", "Cu", "Cu", "Cu", "Cu", "Cu", "Cu", "As", "As", "Cu", "In", "In", "In", "As", "In", "As", "In", "As", "In", "As", "As", "As", "As", "In", "In", "In", "As", "In", "As", "In", "As", "In", "In", "As", "In", "As", "In", "As", "In", "As", "In", "As", "In", "As", "In", "As", "In", "As", "In", "As", "In", "As", "In", "As", "In", "As", "In", "As", "In", "As", "In", "As", "In", "As", "In", "As", "In", "As", "As", "As", "In", "In", "As", "In", "In", "In", "In", "As", "As", "As", "As", "As", "As", "In", "In", "In", "In", "In", "In", "As", "As", "Cu", "As", "Cu", "Cu", "Cu", "Cu", "Cu", "Cu", "Cu", "Cu", "Cu", "Cu", "Cu", "Cu", "Cu", "Cu", "Cu", "Cu", "Cu", "Cu", "Cu", "Cu", "Cu", "Cu", "Cu", "Cu", "Cu", "Cu", "Cu", "Cu", "Cu", "Cu", "Cu", "Cu", "Cu", "Cu", "Cu", "Cu", "Cu", "Cu", "Cu", "Cu", "Cu", "Cu", "Cu", "Cu", "Cu", "Cu", "Cu", "Cu", "Cu", "Cu", "Cu", "Cu", "Cu", "Cu", "Cu", "Cu", "Cu", "Cu", "Cu", "Cu", "Cu", "Cu", "Cu", "Cu", "Cu", "Cu", "Cu", "Cu", "Cu", "Cu", "Cu", "Cu"], "cartesian_positions_angstrom": [[-2.827, 10.39, -17.967], [-4.6, 4.775, -17.953], [0.752, 3.243, -17.977], [-7.507, 6.764, -17.968], [0.08, 8.29, -17.947], [2.928, 6.274, -17.956], [-4.959, 7.296, -17.958], [-5.337, 9.84, -17.949], [0.387, 5.773, -17.932], [-2.119, 5.292, -17.908], [-1.764, 2.728, -17.914], [-2.483, 7.797, -17.894], [-1.356, 9.347, -16.296], [-6.443, 8.228, -16.285], [-0.307, 1.719, -16.221], [1.902, 4.709, -16.221], [-4.25, 11.439, -16.183], [-3.941, 8.861, -16.175], [-3.182, 3.727, -16.152], [-6.029, 5.774, -16.14], [1.483, 7.237, -16.144], [-0.706, 4.251, -16.133], [-3.574, 6.348, -16.067], [-1.091, 6.852, -16.07], [0.389, 5.645, -14.518], [-4.554, 4.724, -14.44], [-7.558, 6.853, -14.472], [-1.769, 2.642, -14.203], [-2.248, 8.631, -14.046], [2.115, 3.251, -13.983], [-4.142, 10.624, -13.927], [-4.374, 5.967, -12.036], [-6.464, 7.641, -11.893], [0.114, 6.169, -11.899], [-2.075, 1.631, -11.78], [4.328, 6.11, -11.77], [-2.176, 7.465, -11.738], [-4.35, 4.57, -9.757], [0.073, 4.614, -9.739], [-4.307, 10.654, -9.661], [-6.463, 9.126, -9.694], [-2.16, 9.121, -9.682], [-2.125, 3.158, -9.658], [-2.139, 1.555, -7.556], [-4.324, 6.083, -7.58], [-6.472, 7.618, -7.534], [0.03, 6.118, -7.562], [-2.156, 7.604, -7.531], [4.32, 6.111, -7.542], [-2.16, 9.162, -5.399], [-4.319, 4.581, -5.399], [-6.478, 9.162, -5.399], [-4.319, 10.689, -5.399], [-2.16, 3.054, -5.399], [0.0, 4.581, -5.399], [-4.319, 6.108, -3.239], [-2.16, 7.635, -3.239], [-8.638, 6.108, -3.239], [-6.478, 7.635, -3.239], [0.0, 6.108, -3.239], [-2.16, 1.527, -3.239], [-2.16, 9.162, -1.08], [-4.319, 4.581, -1.08], [-6.478, 9.162, -1.08], [-4.319, 10.689, -1.08], [-2.16, 3.054, -1.08], [0.0, 4.581, -1.08], [-4.319, 6.108, 1.08], [-2.16, 7.635, 1.08], [-8.638, 6.108, 1.08], [-6.478, 7.635, 1.08], [0.0, 6.108, 1.08], [-2.16, 1.527, 1.08], [-2.16, 9.162, 3.239], [-4.319, 4.581, 3.239], [-6.478, 9.162, 3.239], [-4.319, 10.689, 3.239], [-2.16, 3.054, 3.239], [0.0, 4.581, 3.239], [-4.319, 6.108, 5.399], [-2.16, 7.635, 5.399], [-8.638, 6.108, 5.399], [-6.478, 7.635, 5.399], [0.0, 6.108, 5.399], [-2.16, 1.527, 5.399], [-4.348, 4.544, 7.524], [0.004, 4.563, 7.528], [-6.454, 9.172, 7.568], [-2.165, 3.049, 7.566], [-4.302, 10.71, 7.545], [-2.189, 9.134, 7.569], [-0.029, 6.152, 9.622], [-8.554, 6.158, 9.671], [-4.388, 6.045, 9.681], [-2.238, 7.565, 9.694], [2.18, 7.593, 9.699], [-6.432, 7.719, 9.782], [-0.051, 4.594, 11.738], [-4.435, 4.354, 11.707], [-4.192, 10.814, 11.836], [2.233, 3.256, 11.902], [-2.183, 2.997, 11.861], [-2.296, 8.931, 11.964], [-4.803, 5.485, 14.024], [-7.944, 6.077, 14.08], [-0.262, 5.608, 14.135], [-2.628, 7.398, 14.226], [-2.239, 2.261, 14.455], [0.224, 2.658, 14.514], [-5.991, 9.266, 14.582], [-4.329, 8.255, 16.039], [-6.473, 5.21, 16.117], [1.272, 4.385, 16.096], [-1.882, 8.837, 16.092], [-1.25, 3.852, 16.126], [-4.75, 10.821, 16.126], [0.978, 6.9, 16.104], [-3.74, 3.353, 16.082], [-0.819, 1.101, 16.124], [-6.891, 7.71, 16.18], [-1.542, 6.362, 16.238], [-3.986, 5.786, 16.383], [-7.993, 6.256, 17.87], [-5.84, 9.344, 17.871], [0.262, 2.737, 17.86], [-3.311, 9.845, 17.892], [-0.082, 5.309, 17.903], [2.423, 5.78, 17.887], [-5.138, 4.22, 17.933], [-2.245, 2.237, 17.903], [-0.426, 7.874, 17.93], [-5.485, 6.824, 17.97], [-2.962, 7.358, 17.975], [-2.565, 4.764, 18.0], [-6.57, 5.283, 19.67], [-4.418, 8.358, 19.678], [-6.949, 7.832, 19.655], [-0.796, 1.197, 19.631], [-4.767, 10.876, 19.651], [1.362, 4.253, 19.63], [-1.131, 3.736, 19.676], [-3.667, 3.248, 19.695], [1.009, 6.812, 19.667], [-1.498, 6.319, 19.69], [-4.049, 5.785, 19.697], [-1.879, 8.852, 19.709], [-8.012, 6.3, 21.414], [-5.854, 9.362, 21.425], [0.289, 2.732, 21.431], [-2.22, 2.214, 21.422], [2.442, 5.782, 21.416], [-0.058, 5.271, 21.412], [-2.577, 4.778, 21.431], [-5.128, 4.268, 21.437], [-0.424, 7.828, 21.443], [-2.971, 7.32, 21.429], [-5.499, 6.824, 21.428], [-3.332, 9.876, 21.44], [-0.799, 1.205, 23.172], [1.358, 4.266, 23.186], [-1.148, 3.755, 23.178], [-3.66, 3.255, 23.163], [1.01, 6.8, 23.185], [-1.5, 6.296, 23.167], [-4.044, 5.785, 23.169], [-6.572, 5.291, 23.175], [-1.883, 8.843, 23.178], [-4.409, 8.342, 23.167], [-6.931, 7.828, 23.194], [-4.765, 10.888, 23.188], [-2.223, 2.228, 24.924], [-0.075, 5.276, 24.952], [-2.583, 4.776, 24.929], [-5.119, 4.26, 24.922], [-0.423, 7.833, 24.92], [-2.967, 7.306, 24.896], [-5.482, 6.811, 24.931], [-8.019, 6.311, 24.943], [-3.328, 9.864, 24.938], [-5.838, 9.349, 24.929], [0.269, 2.743, 24.949], [2.445, 5.792, 24.945]]}}, {"contact_face": "(100)", "contact_strains_percent": [4.6, -1.4], "area_angstrom2": 79.1, "formula": "As39Cu96In39", "electron_barrier_eV": -0.51, "hole_barrier_eV": 0.76, "interface_energy_J_per_m2": 1.02, "k_mesh": [4, 4, 1], "largest_force_eV_per_angstrom": 0.03, "relaxation_settled": true, "thickest_mixed_layer_angstrom": 0.0, "contact_atoms": 96, "contact_atoms_over_3.6_angstrom_from_the_semiconductors": 68, "structure_from_the_learned_potential": {"lattice_angstrom": [[4.319, 6.108, 0.0], [-8.638, 6.108, 0.0], [-4.736, 1.814, 42.205]], "species": ["Cu", "Cu", "Cu", "Cu", "Cu", "Cu", "Cu", "Cu", "Cu", "Cu", "Cu", "Cu", "Cu", "Cu", "Cu", "Cu", "Cu", "Cu", "Cu", "Cu", "Cu", "Cu", "Cu", "Cu", "As", "As", "As", "In", "In", "In", "In", "In", "As", "As", "In", "As", "As", "As", "In", "As", "In", "In", "In", "As", "In", "As", "In", "As", "In", "As", "In", "As", "In", "As", "In", "As", "In", "As", "In", "As", "In", "As", "In", "As", "In", "As", "In", "As", "In", "As", "In", "As", "In", "As", "In", "As", "In", "As", "In", "As", "As", "In", "In", "As", "In", "In", "In", "As", "As", "As", "As", "In", "As", "As", "In", "In", "In", "In", "In", "As", "As", "As", "Cu", "Cu", "Cu", "Cu", "Cu", "Cu", "Cu", "Cu", "Cu", "Cu", "Cu", "Cu", "Cu", "Cu", "Cu", "Cu", "Cu", "Cu", "Cu", "Cu", "Cu", "Cu", "Cu", "Cu", "Cu", "Cu", "Cu", "Cu", "Cu", "Cu", "Cu", "Cu", "Cu", "Cu", "Cu", "Cu", "Cu", "Cu", "Cu", "Cu", "Cu", "Cu", "Cu", "Cu", "Cu", "Cu", "Cu", "Cu", "Cu", "Cu", "Cu", "Cu", "Cu", "Cu", "Cu", "Cu", "Cu", "Cu", "Cu", "Cu", "Cu", "Cu", "Cu", "Cu", "Cu", "Cu", "Cu", "Cu", "Cu", "Cu", "Cu", "Cu"], "cartesian_positions_angstrom": [[-1.34, 7.082, -15.728], [-2.76, 4.989, -15.722], [0.085, 9.084, -15.718], [-4.95, 6.554, -15.695], [-3.537, 8.605, -15.689], [-2.073, 10.618, -15.68], [2.249, 7.574, -15.658], [-0.599, 3.466, -15.654], [-5.71, 10.133, -15.621], [0.833, 5.529, -15.627], [-8.55, 6.076, -15.603], [-7.133, 8.076, -15.602], [-1.006, 5.268, -14.037], [-4.53, 4.712, -14.034], [-3.122, 6.792, -14.01], [-3.886, 10.381, -13.96], [-5.264, 8.33, -13.927], [-2.436, 3.266, -13.903], [2.576, 5.797, -13.862], [-1.771, 8.905, -13.9], [0.349, 7.427, -13.889], [-0.292, 1.769, -13.797], [-6.594, 6.165, -13.801], [1.149, 3.778, -13.756], [-2.162, 1.664, -12.086], [-6.784, 8.073, -12.083], [-1.942, 7.495, -11.968], [-4.247, 12.011, -11.904], [-4.484, 6.194, -11.864], [0.275, 5.72, -11.841], [-2.138, 9.106, -9.799], [-2.176, 3.082, -9.781], [-4.356, 4.612, -9.764], [-4.288, 10.662, -9.684], [-6.453, 9.143, -9.632], [0.029, 4.53, -9.577], [-2.163, 1.56, -7.611], [-2.166, 7.655, -7.589], [-4.288, 6.085, -7.546], [-6.454, 7.586, -7.541], [4.305, 6.128, -7.529], [-0.005, 6.166, -7.492], [-2.16, 9.162, -5.399], [-4.319, 4.581, -5.399], [-6.478, 9.162, -5.399], [-4.319, 10.689, -5.399], [-2.16, 3.054, -5.399], [0.0, 4.581, -5.399], [-4.319, 6.108, -3.239], [-2.16, 7.635, -3.239], [-8.638, 6.108, -3.239], [-6.478, 7.635, -3.239], [0.0, 6.108, -3.239], [-2.16, 1.527, -3.239], [-2.16, 9.162, -1.08], [-4.319, 4.581, -1.08], [-6.478, 9.162, -1.08], [-4.319, 10.689, -1.08], [-2.16, 3.054, -1.08], [0.0, 4.581, -1.08], [-4.319, 6.108, 1.08], [-2.16, 7.635, 1.08], [-8.638, 6.108, 1.08], [-6.478, 7.635, 1.08], [0.0, 6.108, 1.08], [-2.16, 1.527, 1.08], [-2.16, 9.162, 3.239], [-4.319, 4.581, 3.239], [-6.478, 9.162, 3.239], [-4.319, 10.689, 3.239], [-2.16, 3.054, 3.239], [0.0, 4.581, 3.239], [-4.319, 6.108, 5.399], [-2.16, 7.635, 5.399], [-8.638, 6.108, 5.399], [-6.478, 7.635, 5.399], [0.0, 6.108, 5.399], [-2.16, 1.527, 5.399], [-2.164, 3.059, 7.537], [-4.319, 10.664, 7.55], [-4.322, 4.578, 7.551], [-2.156, 9.157, 7.554], [2.144, 3.055, 7.554], [-0.01, 4.582, 7.564], [-4.337, 6.173, 9.638], [-4.303, 12.186, 9.683], [-0.021, 6.129, 9.691], [2.176, 7.587, 9.681], [-6.503, 7.652, 9.746], [-2.172, 7.666, 9.768], [-4.309, 4.539, 11.722], [-2.155, 3.04, 11.769], [0.019, 4.543, 11.838], [-4.377, 10.722, 11.908], [-2.193, 9.201, 11.928], [-6.465, 9.09, 11.967], [4.104, 6.194, 14.004], [-4.032, 5.696, 13.999], [0.034, 5.912, 14.044], [-6.274, 7.47, 14.141], [-2.512, 1.976, 14.22], [-2.203, 7.791, 14.234], [-3.225, 3.795, 15.898], [1.99, 6.187, 15.944], [-0.343, 7.892, 15.933], [-4.052, 7.472, 16.003], [-1.795, 5.812, 15.992], [-6.162, 8.94, 16.04], [-2.499, 9.403, 16.041], [-1.001, 2.248, 16.064], [0.374, 4.298, 16.103], [-7.519, 6.825, 16.151], [-5.403, 5.308, 16.157], [-4.592, 10.843, 16.179], [-3.552, 5.561, 17.746], [1.45, 8.1, 17.739], [0.031, 6.101, 17.74], [-0.659, 9.606, 17.775], [-1.448, 4.05, 17.76], [-2.132, 7.599, 17.778], [2.183, 4.541, 17.824], [0.717, 2.528, 17.835], [3.624, 6.585, 17.842], [-4.296, 9.113, 17.857], [-2.824, 11.131, 17.86], [-5.726, 7.116, 17.861], [-4.657, 10.91, 19.586], [-2.464, 9.358, 19.562], [-0.323, 7.845, 19.529], [1.809, 6.335, 19.542], [-6.111, 8.887, 19.58], [-3.901, 7.32, 19.553], [-1.762, 5.814, 19.521], [0.358, 4.316, 19.55], [-7.532, 6.836, 19.566], [-5.335, 5.29, 19.552], [-3.205, 3.778, 19.528], [-1.088, 2.275, 19.545], [-4.281, 9.115, 21.293], [-2.11, 7.583, 21.293], [0.019, 6.079, 21.303], [2.167, 4.56, 21.311], [-5.719, 7.084, 21.291], [-3.549, 5.549, 21.292], [-1.422, 4.044, 21.299], [0.728, 2.52, 21.301], [-2.837, 11.157, 21.292], [-0.672, 9.624, 21.29], [1.46, 8.113, 21.299], [3.614, 6.596, 21.304], [-3.91, 7.332, 23.032], [-1.773, 5.82, 23.054], [0.368, 4.3, 23.058], [-6.085, 8.869, 23.037], [-5.35, 5.298, 23.032], [-3.212, 3.782, 23.052], [-1.065, 2.27, 23.057], [-7.52, 6.834, 23.035], [-2.472, 9.368, 23.028], [-0.332, 7.86, 23.05], [1.811, 6.343, 23.049], [-4.644, 10.901, 23.032], [-3.564, 5.562, 24.803], [-1.444, 4.058, 24.812], [0.753, 2.507, 24.781], [-5.694, 7.073, 24.774], [-0.684, 9.63, 24.803], [1.453, 8.118, 24.814], [3.63, 6.582, 24.76], [-2.825, 11.145, 24.765], [-2.121, 7.6, 24.809], [0.003, 6.098, 24.804], [2.174, 4.56, 24.765], [-4.261, 9.107, 24.774]]}, "structure_relaxed_in_r2scan": {"lattice_angstrom": [[4.319, 6.108, 0.0], [-8.638, 6.108, 0.0], [-4.722, 1.798, 42.235]], "species": ["Cu", "Cu", "Cu", "Cu", "Cu", "Cu", "Cu", "Cu", "Cu", "Cu", "Cu", "Cu", "Cu", "Cu", "Cu", "Cu", "Cu", "Cu", "Cu", "Cu", "Cu", "Cu", "Cu", "Cu", "As", "As", "As", "In", "In", "In", "In", "In", "As", "As", "In", "As", "As", "As", "In", "As", "In", "In", "In", "As", "In", "As", "In", "As", "In", "As", "In", "As", "In", "As", "In", "As", "In", "As", "In", "As", "In", "As", "In", "As", "In", "As", "In", "As", "In", "As", "In", "As", "In", "As", "In", "As", "In", "As", "In", "As", "As", "In", "In", "As", "In", "In", "In", "As", "As", "As", "As", "In", "As", "As", "In", "In", "In", "In", "In", "As", "As", "As", "Cu", "Cu", "Cu", "Cu", "Cu", "Cu", "Cu", "Cu", "Cu", "Cu", "Cu", "Cu", "Cu", "Cu", "Cu", "Cu", "Cu", "Cu", "Cu", "Cu", "Cu", "Cu", "Cu", "Cu", "Cu", "Cu", "Cu", "Cu", "Cu", "Cu", "Cu", "Cu", "Cu", "Cu", "Cu", "Cu", "Cu", "Cu", "Cu", "Cu", "Cu", "Cu", "Cu", "Cu", "Cu", "Cu", "Cu", "Cu", "Cu", "Cu", "Cu", "Cu", "Cu", "Cu", "Cu", "Cu", "Cu", "Cu", "Cu", "Cu", "Cu", "Cu", "Cu", "Cu", "Cu", "Cu", "Cu", "Cu", "Cu", "Cu", "Cu", "Cu"], "cartesian_positions_angstrom": [[-1.348, 7.084, -15.726], [-2.763, 4.994, -15.72], [0.083, 9.084, -15.73], [-4.957, 6.565, -15.698], [-3.542, 8.604, -15.693], [-2.08, 10.626, -15.684], [2.234, 7.573, -15.668], [-0.604, 3.465, -15.68], [-5.72, 10.136, -15.64], [0.825, 5.536, -15.648], [-8.563, 6.086, -15.622], [-7.134, 8.076, -15.61], [-0.991, 5.251, -14.05], [-4.534, 4.703, -14.036], [-3.115, 6.779, -14.018], [-3.902, 10.383, -13.976], [-5.273, 8.345, -13.928], [-2.437, 3.266, -13.914], [2.557, 5.794, -13.882], [-1.785, 8.92, -13.9], [0.347, 7.424, -13.914], [-0.306, 1.769, -13.834], [-6.622, 6.177, -13.839], [1.14, 3.77, -13.764], [-2.151, 1.667, -12.089], [-6.78, 8.053, -12.071], [-1.937, 7.496, -11.969], [-4.252, 12.001, -11.924], [-4.507, 6.211, -11.892], [0.285, 5.715, -11.858], [-2.128, 9.098, -9.827], [-2.166, 3.085, -9.804], [-4.348, 4.625, -9.764], [-4.287, 10.656, -9.681], [-6.45, 9.128, -9.643], [0.042, 4.537, -9.563], [-2.156, 1.57, -7.596], [-2.164, 7.664, -7.576], [-4.286, 6.085, -7.562], [-6.454, 7.589, -7.519], [4.308, 6.12, -7.549], [0.0, 6.172, -7.505], [-2.16, 9.162, -5.399], [-4.319, 4.581, -5.399], [-6.478, 9.162, -5.399], [-4.319, 10.689, -5.399], [-2.16, 3.054, -5.399], [0.0, 4.581, -5.399], [-4.319, 6.108, -3.239], [-2.16, 7.635, -3.239], [-8.638, 6.108, -3.239], [-6.478, 7.635, -3.239], [0.0, 6.108, -3.239], [-2.16, 1.527, -3.239], [-2.16, 9.162, -1.08], [-4.319, 4.581, -1.08], [-6.478, 9.162, -1.08], [-4.319, 10.689, -1.08], [-2.16, 3.054, -1.08], [0.0, 4.581, -1.08], [-4.319, 6.108, 1.08], [-2.16, 7.635, 1.08], [-8.638, 6.108, 1.08], [-6.478, 7.635, 1.08], [0.0, 6.108, 1.08], [-2.16, 1.527, 1.08], [-2.16, 9.162, 3.239], [-4.319, 4.581, 3.239], [-6.478, 9.162, 3.239], [-4.319, 10.689, 3.239], [-2.16, 3.054, 3.239], [0.0, 4.581, 3.239], [-4.319, 6.108, 5.399], [-2.16, 7.635, 5.399], [-8.638, 6.108, 5.399], [-6.478, 7.635, 5.399], [0.0, 6.108, 5.399], [-2.16, 1.527, 5.399], [-2.165, 3.058, 7.549], [-4.318, 10.67, 7.536], [-4.321, 4.585, 7.54], [-2.154, 9.154, 7.566], [2.145, 3.053, 7.563], [-0.011, 4.587, 7.55], [-4.338, 6.178, 9.645], [-4.305, 12.186, 9.691], [-0.025, 6.12, 9.702], [2.168, 7.588, 9.667], [-6.506, 7.66, 9.73], [-2.171, 7.674, 9.76], [-4.307, 4.551, 11.704], [-2.164, 3.031, 11.782], [0.01, 4.542, 11.824], [-4.38, 10.741, 11.896], [-2.196, 9.213, 11.951], [-6.467, 9.094, 11.981], [4.072, 6.197, 14.031], [-4.057, 5.706, 14.008], [0.023, 5.905, 14.054], [-6.304, 7.494, 14.124], [-2.528, 1.972, 14.21], [-2.211, 7.793, 14.233], [-3.224, 3.793, 15.896], [1.976, 6.199, 15.967], [-0.351, 7.903, 15.943], [-4.049, 7.469, 16.023], [-1.795, 5.803, 16.011], [-6.177, 8.95, 16.025], [-2.495, 9.402, 16.048], [-1.006, 2.272, 16.05], [0.367, 4.302, 16.109], [-7.514, 6.808, 16.156], [-5.382, 5.282, 16.177], [-4.595, 10.827, 16.169], [-3.545, 5.558, 17.76], [1.457, 8.101, 17.73], [0.034, 6.111, 17.749], [-0.651, 9.594, 17.797], [-1.446, 4.046, 17.776], [-2.13, 7.594, 17.775], [2.182, 4.539, 17.823], [0.718, 2.524, 17.823], [3.62, 6.588, 17.834], [-4.299, 9.108, 17.857], [-2.824, 11.126, 17.854], [-5.729, 7.114, 17.85], [-4.654, 10.908, 19.581], [-2.474, 9.363, 19.558], [-0.324, 7.842, 19.538], [1.821, 6.333, 19.538], [-6.117, 8.889, 19.574], [-3.906, 7.318, 19.55], [-1.752, 5.814, 19.524], [0.367, 4.308, 19.55], [-7.527, 6.832, 19.562], [-5.34, 5.294, 19.55], [-3.201, 3.772, 19.528], [-1.08, 2.27, 19.546], [-4.283, 9.108, 21.29], [-2.112, 7.585, 21.295], [0.028, 6.073, 21.31], [2.169, 4.561, 21.314], [-5.718, 7.089, 21.297], [-3.546, 5.543, 21.297], [-1.419, 4.044, 21.304], [0.73, 2.512, 21.301], [-2.836, 11.153, 21.296], [-0.672, 9.622, 21.29], [1.465, 8.111, 21.299], [3.62, 6.591, 21.313], [-3.905, 7.326, 23.047], [-1.767, 5.821, 23.062], [0.374, 4.289, 23.077], [-6.088, 8.873, 23.052], [-5.35, 5.294, 23.037], [-3.208, 3.772, 23.068], [-1.063, 2.267, 23.072], [-7.514, 6.829, 23.048], [-2.475, 9.367, 23.042], [-0.326, 7.855, 23.068], [1.818, 6.341, 23.061], [-4.644, 10.893, 23.045], [-3.561, 5.553, 24.823], [-1.437, 4.052, 24.827], [0.762, 2.494, 24.804], [-5.695, 7.071, 24.792], [-0.685, 9.626, 24.812], [1.468, 8.106, 24.842], [3.641, 6.575, 24.786], [-2.83, 11.146, 24.783], [-2.114, 7.594, 24.827], [0.015, 6.086, 24.827], [2.178, 4.557, 24.79], [-4.265, 9.102, 24.788]]}}], "notes_on_the_results": {"notes": ["at electron barriers under 0.11 eV the Fermi level is inside r²SCAN's own conduction band, whose electrons may hold the barrier up"]}, "run_times": ["structure search with the learned potential PET-MAD, 7 runs (106 to 236 atoms): 635 to 1,474 s each on 16 vCPUs (AMD EPYC).", "r²SCAN relaxation in our DFT code, 4 runs (112 to 182 atoms): 191 to 418 s each on 16 vCPUs (AMD EPYC, Intel Xeon).", "r²SCAN single point in our DFT code (112 atoms): 736 s on 16 vCPUs (AMD EPYC).", "r²SCAN single point in our DFT code, 3 runs (164 to 182 atoms): 346 to 516 s each on 60 vCPUs (AMD EPYC)."]}